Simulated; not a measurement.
{"formula": "Au10Ga2Bi", "space_group": "P-1", "property": "plasma frequency and Fermi velocity", "method": {"name": "r²SCAN", "program": "The DFT code and BoltzTraP2 26.3.1", "known_error": "In our tests on 28 metals, its plasma frequencies missed the measured ones by 13% in the median and were mostly too high, most of all in the magnets Fe and FeSn, at 1.7 and 2.6 times the measured."}, "notes": ["BoltzTraP2 interpolated the bands from 10480 irreducible k-points. The sums over the Fermi surface are at 300 K, without spin–orbit coupling. The plasma frequency is Drude's, unscreened. All electrons are taken to have one mean free path λ, which isn't calculated. Correlations that make electrons heavier are left out."], "values": {"plasma_frequency_eV": 4.86, "rms_fermi_velocity_1e5_m_per_s": 7.43, "resistivity_times_mean_free_path_1e-16_ohm_m2": 16.5, "lowest_plasma_frequency_eV": 4.52, "highest_plasma_frequency_eV": 5.1, "resistivity_times_mean_free_path_along_best_axis_1e-16_ohm_m2": 15.2, "resistivity_times_mean_free_path_along_worst_axis_1e-16_ohm_m2": 19.0}, "structure": {"cell": {"a": 6.196, "b": 6.782, "c": 6.779, "alpha": 79.55, "beta": 69.35, "gamma": 69.88}, "sites": [["Au", "1a", 0, 0, 0], ["Au", "1d", 0.5, 0, 0], ["Au", "2i", 0.0897, 0.1539, 0.3426], ["Au", "2i", 0.2631, 0.7172, 0.2511], ["Au", "2i", 0.3339, 0.1684, 0.6408], ["Au", "2i", 0.4279, 0.703, 0.8049], ["Ga", "1g", 0, 0.5, 0.5], ["Ga", "1h", 0.5, 0.5, 0.5], ["Bi", "1c", 0, 0.5, 0]], "relaxed_in": "r²SCAN", "starting_structure": "a calculated one from the Alexandria database"}, "ground_state": {"method": "r²SCAN", "program": "dft", "energy_above_hull_meV_per_atom": 75, "magnetic_order": "none"}, "notes_on_the_results": {"notes": ["The plasma frequency is 5.10 eV at 9° from [01−1], 4.94 at 9° from [1−1−1] and 4.52 at 8° from a, with a root mean square of 4.86. On their own k-mesh, these sums have 0.31 states per eV and atom at the Fermi level.", "The resistivity times λ is 15.2 × 10⁻¹⁶ Ω m² at 14° from [01−1], 15.7 at 16° from [1−1−1] and 19.0 at 6° from a, with a harmonic mean of 16.5."]}, "run_times": {"this_property": ["r²SCAN single point with band energies, 25 runs (13 atoms, 210 k-points): from 25 s (bands at 320 k-points) to 82 s (bands at 873 k-points) on 16 vCPUs, summing to 20 min.", "BoltzTraP2, band interpolation and Boltzmann transport, 3 runs (13 atoms, 5 bands): from 5 s (163 irreducible k-points) to 12 s (1,268 irreducible k-points) on 4 vCPUs (AMD EPYC), summing to 23 s.", "BoltzTraP2, band interpolation and Boltzmann transport, 2 runs (13 atoms, 5 bands): 31 s (3,568 irreducible k-points) and 4.8 min (10,480 irreducible k-points) on 32 vCPUs (AMD EPYC).", "Together these used 8.2 vCPU-hours."]}}